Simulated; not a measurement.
{"formula": "NbOF3", "space_group": "Aem2", "property": "band gap", "method": {"name": "HSE06, without phonons or spin–orbit coupling, but for the values that name the coupling", "program": "dft"}, "notes": ["Coordinates of k are in the reciprocal axes of the conventional cell."], "structure": {"cell": {"a": 5.626, "b": 8.094, "c": 5.595}, "sites": [["Nb", "4c", 0.224, 0.25, 0], ["O", "4c", 0.001, 0.25, 0.2351], ["F", "4c", 0.497, 0.25, 0.7219], ["F", "8d", 0.264, 0.0215, 0.965]], "relaxed_in": "r²SCAN+rVV10", "starting_structure": "a calculated one from the Alexandria database"}, "values": {"band_gap_eV": 4.37, "gap_type": "indirect, but nearly direct", "valence_top_at": "zone-boundary point k = (0, 1, 0)", "conduction_bottom_at": "Γ", "least_direct_gap_eV": 4.4, "least_direct_gap_at": "Γ", "band_gap_with_spin_orbit_eV": 4.37}, "ground_state": {"method": "r²SCAN+rVV10", "program": "dft", "energy_above_hull_meV_per_atom": 9, "band_gap_eV": 3.36, "magnetic_order": "none"}, "notes_on_the_results": {"notes": ["Spin–orbit coupling doesn't change the gap in r²SCAN on this structure, and so is taken not to change HSE06's.", "The remaining notes are on the crystal's structure and ground state.", "The crystal lies 9 meV per atom above another structure of this formula, one from our own calculations in space group Cmcm."], "on_the_method": {"known_error": "In our tests on 35 oxides of early transition metals to which it gave over 4 eV, HSE06's gap was always wider than the measured one, mostly an edge of absorption, by 1.0 eV on average."}}, "run_times": {"this_property": ["HSE06 single point with band energies (10 atoms, 48 k-points, bands at 4 k-points): 12 s on 16 vCPUs (AMD EPYC).", "r²SCAN single point, 2 runs (10 atoms): 6 s (72 k-points) and 11 s (300 k-points) on 4 vCPUs (AMD EPYC).", "r²SCAN single point with band energies, 2 runs (10 atoms, 72 k-points): 7 s (bands at 8 k-points) and 13 s (bands at 95 k-points) on 4 vCPUs (AMD EPYC).", "r²SCAN+SOC single point with band energies (10 atoms, 72 k-points, with a search for the band edges over many further k-points): 15 s on 16 vCPUs (AMD EPYC).", "Together these used 9.7 vCPU-minutes.", "Of these, the runs added for a study of the band edges with spin–orbit coupling (methods run: r²SCAN, r²SCAN+SOC) used 6.5 vCPU-minutes.", "A calculation may also rest on runs that weren't added for it."]}}